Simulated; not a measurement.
{"formula": "Bi5O7I", "space_group": "C2/m", "property": "refractive index and optical absorption", "method": {"name": "r²SCAN+rVV10 by independent particles, moved to HSE06's gap, without excitons, local fields, phonons or spin–orbit coupling", "program": "dft", "known_error": "In our tests on 54 crystals with direct gaps over 1.2 eV, it missed the refractive index measured below the gap by 3% on average, while Abbe numbers were about a quarter too high, and absorption near the edge was often only half the measured."}, "notes": ["Local fields would lower the index and the absorption most for light polarised perpendicular to its layers. In our tests on four layered semiconductors, that index less the one within the layers was 0.2 to 0.6 too high, so a large birefringence may be half the real one, and a small one many times too small or of the wrong sign. If p, d or f levels of Bi and I form a band edge, spin–orbit coupling mixes them, which can brighten a weak or forbidden transition, though not one that parity forbids, and can shrink the spread between polarisations.", "The onsets share the error of HSE06's gap. In our tests on 56 compounds of Tl, Pb or Bi, HSE06 without spin–orbit coupling missed the measured gap by 0.5 eV on average, and was usually too wide.", "The remaining notes are on the crystal's structure and ground state.", "Without spin–orbit coupling, a wide gap in r²SCAN+rVV10 of an oxide of Bi is typically within about 10% of the measured edge of absorption.", "With spin–orbit coupling a gap in r²SCAN+rVV10 is usually too narrow, so it needn't be nearer the real one than the gap without."], "caution": "Some of these results are doubtful; see the notes after them.", "structure": {"cell": {"a": 18.27, "b": 4.237, "c": 13.215, "beta": 107.83}, "sites": [["Bi", "4i", 0.0271, 0, 0.3598], ["Bi", "4i", 0.0986, 0, 0.1237], ["Bi", "4i", 0.2433, 0, 0.8707], ["Bi", "4i", 0.2952, 0, 0.6334], ["Bi", "4i", 0.3793, 0, 0.4125], ["O", "4i", 0.0914, 0, 0.5222], ["O", "4i", 0.1217, 0, 0.2939], ["O", "4i", 0.1991, 0, 0.7067], ["O", "4i", 0.2135, 0, 0.1205], ["O", "4i", 0.2714, 0, 0.4373], ["O", "4i", 0.3549, 0, 0.8349], ["O", "4i", 0.4352, 0, 0.5907], ["I", "4i", 0.4243, 0, 0.1233]], "relaxed_in": "r²SCAN+rVV10", "starting_structure": "a calculated one from the Materials Project"}, "values": {"refractive_index_at_long_wavelengths": 2.38, "electronic_permittivity": 5.65, "refractive_index_at_589_nm": 2.49, "refractive_index_at_589_nm_by_polarisation": {"at 51° from a": 2.44, "at 34° from c": 2.46, "along b": 2.56}, "birefringence_at_long_wavelengths": 0.098, "birefringence_at_589_nm": 0.121, "abbe_number": 17, "onset_of_direct_absorption_at_1_per_μm_eV": 3.91, "onset_above_band_gap_eV": 0.12, "onset_of_direct_absorption_at_10_per_μm_eV": 4.03, "direct_absorption_at_589_nm_per_μm": 0, "efficiency_of_an_ideal_solar_cell_0.5_μm_thick_by_direct_absorption_percent": 0.1}, "ground_state": {"method": "r²SCAN+rVV10", "program": "dft", "energy_above_hull_meV_per_atom": 12, "magnetic_order": "none"}, "notes_on_the_results": {"notes": ["Every transition is moved up by 0.63 eV, which makes the least direct gap 3.82 eV, as in HSE06. The band gap in HSE06 is 3.79 eV, and without phonons nothing is absorbed between the two.", "The transition across r²SCAN+rVV10's least direct gap, at Γ, is weak: its Kane energy 2|p|²/m is 0.20 eV, as a mean over polarisations. The first transition at that point whose mean Kane energy is 1 eV or more lies 0.83 eV higher.", "Some polarisation reaches 1 per μm at 3.89 eV, and at 4.01 eV all of them do, a spread of 0.11 eV. The first polarisation lies at 8° from a and the last at 31° from c, 69° apart.", "Up to 11 eV, the mean ε₂, smoothed by 0.1 eV, has a peak of 9.3 at 5.5 eV.", "Spin–orbit coupling, which is left out, narrows the least direct gap by 0.57 eV, and may move the onsets by as much. A solar cell's efficiency could be far from this one.", "The remaining notes are on the crystal's structure and ground state.", "The crystal lies 12 meV per atom above another structure of this formula, a measured one (COD 8104133) in space group Ibca.", "The ground state's band edges weren't searched for again with spin–orbit coupling, so its gap with that may be too wide."]}, "run_times": {"this_property": ["HSE06 single point with band energies (26 atoms, 15 k-points, bands at 8 k-points): 35 s on 16 vCPUs (AMD EPYC).", "r²SCAN+rVV10 single point with independent-particle optics (26 atoms, 40 k-points, 20-point k-mesh for the optics, 229 bands, k·p interpolation between the k-points): 43 s on 16 vCPUs (AMD EPYC).", "r²SCAN+rVV10 single point with independent-particle optics (26 atoms, 40 k-points, 1 k-point for the optics, 46 empty bands): 31 s on 16 vCPUs (AMD EPYC).", "Together these used 29 vCPU-minutes."]}}